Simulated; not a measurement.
{"formula": "CaGa2As2O7", "space_group": "R32", "property": "refractive index and optical absorption", "method": {"name": "r²SCAN by independent particles, moved to HSE06's gap, without excitons, local fields, phonons or spin–orbit coupling", "program": "dft", "known_error": "In our tests on 54 crystals with direct gaps over 1.2 eV, it missed the refractive index measured below the gap by 3% on average, while Abbe numbers were about a quarter too high, and absorption near the edge was often only half the measured."}, "notes": ["Coordinates of k are in the reciprocal axes of the conventional cell.", "The remaining notes are on the crystal's structure and ground state.", "The gap in r²SCAN is typically 20 to 30% too narrow, by our tests."], "values": {"refractive_index_at_long_wavelengths": 1.78, "electronic_permittivity": 3.16, "refractive_index_at_589_nm": 1.81, "refractive_index_at_589_nm_by_polarisation": {"across c": 1.84, "along c": 1.75}, "birefringence_at_long_wavelengths": 0.082, "birefringence_at_589_nm": 0.09, "abbe_number": 36, "onset_of_direct_absorption_at_1_per_μm_eV": 5.46, "onset_above_band_gap_eV": 0.15, "onset_of_direct_absorption_at_10_per_μm_eV": 5.46, "direct_absorption_at_589_nm_per_μm": 0, "efficiency_of_an_ideal_solar_cell_0.5_μm_thick_by_direct_absorption_percent": 0.0}, "structure": {"cell": {"a": 5.174, "c": 23.58}, "sites": [["Ca", "3a", 0, 0, 0], ["Ga", "6c", 0, 0, 0.425], ["As", "6c", 0, 0, 0.2317], ["O", "3b", 0, 0, 0.5], ["O", "18f", 0.0264, 0.3103, 0.2704]], "relaxed_in": "r²SCAN", "starting_structure": "a calculated one from the Open Quantum Materials Database"}, "ground_state": {"method": "r²SCAN", "program": "dft", "energy_above_hull_meV_per_atom": 21, "magnetic_order": "none"}, "notes_on_the_results": {"notes": ["Every transition is moved up by 0.94 eV, which makes the least direct gap 5.46 eV, as in HSE06. The band gap in HSE06 is 5.30 eV, and without phonons nothing is absorbed between the two.", "The transition across r²SCAN's least direct gap, at a point near k = (0.33, 0.29, 1.07), is weak: its Kane energy 2|p|²/m is 0.90 eV, as a mean over polarisations (1.3 across c and 0.08 along c). The first transition at that point whose mean Kane energy is 1 eV or more lies 2.93 eV higher. But absorption is strong just above that gap, so the transition across the least direct gap doesn't describe the edge.", "Up to 12 eV, the mean ε₂, smoothed, has 6 peaks, of which the lowest in energy and the most prominent are 1.9 at 5.7 eV, 3.7 at 6.6 eV, 2.9 at 7.3 eV and 3.4 at 11.2 eV.", "The onsets share the error of HSE06's gap. In our tests on crystals other than halides to which it gave 4 to 6 eV, HSE06 missed 14 measured band gaps by 0.4 eV on average, nearly always too narrow, and 28 edges of absorption by as much, either way."]}, "run_times": {"this_property": ["HSE06 single point with band energies (12 atoms, 32 k-points, bands at 2 k-points): 23 s on 16 vCPUs (AMD EPYC).", "r²SCAN single point with independent-particle optics, 2 runs (12 atoms, 108 k-points): 16 s (1 k-point for the optics, 30 empty bands) and 7.2 min (44 empty bands) on 4 vCPUs (AMD EPYC).", "Together these used 36 vCPU-minutes."]}}